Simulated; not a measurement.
{"formula": "KCu2OsBr8", "space_group": "P-1", "property": "refractive index and optical absorption", "method": {"name": "r²SCAN+rVV10 by independent particles, moved to HSE06's gap, without excitons, local fields, phonons or spin–orbit coupling", "program": "dft", "known_error": "We have no test on magnets, and in our tests on 54 other crystals with direct gaps over 1.2 eV, it missed the refractive index measured below the gap by 3% on average."}, "notes": ["Spin–orbit coupling, which is left out, may change the gap and this spectrum.", "The onsets share the error of HSE06's gap. In our one test on a magnet of a 4d or 5d metal HSE06's gap was about 2 eV wider than the measured one, and in 44 magnetic insulators of 3d metals it missed by 0.7 eV on average.", "The remaining notes are on the crystal's structure and ground state.", "r²SCAN binds monovalent Cu in halides too weakly against divalent Cu and the metal, by 0.3 to 0.5 eV for each Cu atom in our tests against measurement. So it makes the real CuCl, CuBr and CuI unstable, and halides with less Cu too stable.", "Without a U, the gap in r²SCAN+rVV10 of a compound with moments on an open d shell can be several times too narrow.", "The magnetic orders were compared without spin–orbit coupling, which is strong on Os, and can change which is lowest.", "r²SCAN+rVV10 can choose the wrong magnetic order, or give one to a crystal that really has none."], "caution": "Some of these results are doubtful; see the notes after them.", "values": {"refractive_index_at_long_wavelengths": 2.72, "electronic_permittivity": 7.4, "refractive_index_at_589_nm": 1.88, "refractive_index_at_589_nm_by_polarisation": {"at 44° from a": 1.45, "at 46° from a": 1.87, "at 24° from b": 2.26}, "birefringence_at_long_wavelengths": 1.223, "birefringence_at_589_nm": 0.816, "abbe_number": null, "onset_of_direct_absorption_at_1_per_μm_eV": 0.89, "onset_above_band_gap_eV": 0.01, "onset_of_direct_absorption_at_10_per_μm_eV": 0.91, "direct_absorption_at_589_nm_per_μm": 11, "efficiency_of_an_ideal_solar_cell_0.5_μm_thick_by_direct_absorption_percent": 28.5}, "structure": {"cell": {"a": 6.466, "b": 6.832, "c": 8.882, "alpha": 115.42, "beta": 95.34, "gamma": 95.3}, "sites": [["K", "1a", 0, 0, 0], ["Cu", "2i", 0.3674, 0.3573, 0.8293], ["Os", "1b", 0, 0, 0.5], ["Br", "2i", 0.0443, 0.7081, 0.2142], ["Br", "2i", 0.1637, 0.7895, 0.6299], ["Br", "2i", 0.3471, 0.2184, 0.5315], ["Br", "2i", 0.5169, 0.7362, 0.954]], "relaxed_in": "r²SCAN+rVV10", "starting_structure": "a calculated one from the Alexandria database"}, "ground_state": {"method": "r²SCAN+rVV10", "program": "dft", "energy_above_hull_meV_per_atom": 58, "magnetic_order": "antiferromagnetic"}, "notes_on_the_results": {"notes": ["Every transition is moved up by 0.62 eV, which makes the least direct gap 0.89 eV, as in HSE06. That is also its band gap, to within 0.02 eV.", "The transition across r²SCAN+rVV10's least direct gap is weak: its Kane energy 2|p|²/m is 0.16 eV, as a mean over polarisations. No transition at that point up to 3.0 eV higher has a mean Kane energy of 1 eV. But absorption is strong just above that gap, so the transition across the least direct gap doesn't describe the edge.", "Some polarisation reaches 1 per μm at 0.89 eV, and at 1.26 eV all of them do, a spread of 0.37 eV. The first polarisation lies at 43° from c and the last at 28° from a, 87° apart.", "Up to 8 eV, the mean ε₂, smoothed by 0.1 eV, has peaks of 9.4 at 1.0 eV, 5.6 at 1.4 eV, 2.2 at 3.1 eV and 3.3 at 7.2 eV.", "Light of 589 nm lies above the direct gap, so the index there is the real part of a complex one, which we haven't tested and which can change fast with the wavelength. The mean index rises by 0.2595 from 656 to 486 nm, for an Abbe number of 3.4, which doesn't count, since the crystal absorbs at or near those wavelengths.", "Sunlight (AM1.5G) offers 52.1 mA/cm² above the band gap of 0.88 eV, of which a film 500 nm thick on a mirror, with no reflection at its front, absorbs 52.0. With only the radiative loss of a perfect absorber with that gap, a film's efficiency would be 28.5%. That is as uncertain as the absorption near the edge.", "The shift exceeds the gap that it corrects, so the strength of the absorption near the edge is uncertain. Where that absorption is strong, the index is uncertain too, even at long wavelengths. In a magnet one shift for all transitions is crude, and those within an ion's own shell, which colour many such crystals, are missing. If p, d or f levels of Os form a band edge, spin–orbit coupling mixes them, which can brighten a weak or forbidden transition, though not one that parity forbids, and can shrink the spread between polarisations.", "The remaining notes are on the crystal's structure and ground state.", "The crystal's relaxation moved far from the starting structure.", "The crystal's strongest bonds, judged by their lengths, formed layers before its relaxation, and now form a three-dimensional network."]}, "run_times": {"this_property": ["HSE06 single point with band energies, 3 runs (24 atoms, 18 k-points, bands at 7 k-points, spin-polarised): 62 to 89 s each on 32 vCPUs (Intel Xeon), summing to 3.6 min.", "PBEsol+U single point, 6 runs (24 atoms, 8 k-points, spin-polarised): 18 to 32 s each on 4 vCPUs (Intel Xeon), summing to 2.9 min.", "PBEsol+U search for the lowest filling of the orbitals (24 atoms, 8 k-points, spin-polarised, light settings): 4.2 min on 4 vCPUs (Intel Xeon).", "r²SCAN+rVV10 single point with independent-particle optics (24 atoms, 144 k-points, 36-point k-mesh for the optics, 252 bands, k·p interpolation between the k-points, spin-polarised): 3.2 min on 16 vCPUs (Intel Xeon).", "r²SCAN+rVV10 single point with independent-particle optics (24 atoms, 144 k-points, 1 k-point for the optics, 41 empty bands, spin-polarised): 3.6 min on 16 vCPUs (AMD EPYC).", "Together these used 4.2 vCPU-hours."]}}